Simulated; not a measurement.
{"formula": "NbCo2Cu", "space_group": "P4/mmm", "property": "optical response and colour of a metal", "method": {"name": "r²SCAN", "program": "dft", "known_error": "In our tests on 21 metals, its reflectance near 633 nm missed the measured one by 4 percentage points in the median, but by 19 to 28 in copper, TiN and AuAl₂, and in an earlier test by 38 in VN."}, "notes": ["The spectrum is that of independent particles, without local fields or spin–orbit coupling. The free electrons' damping isn't calculated, but taken as 0.1 eV. The transitions between bands are smeared by 0.1 eV, and their lifetimes, which would smooth peaks and dips, are left out.", "A reflectance is a flat surface's at normal incidence, and the colour is that of its mirror reflection in daylight. They and ε are means over polarisations. The film is free-standing and has that mean ε, and the sunlight is AM1.5G. The sphere is far smaller than the wavelength, and a value for a range is a mean over photon energy.", "r²SCAN puts the filled d bands of Cu too high, so any transitions from them begin too low, in a true metal by some tenths of an eV. These are the figures of the magnetic order that is given, and can change much with that order. The plasma energy and colour can be far off if the moments are false.", "The lowest plasmon is taken as the first energy at which ε₁ rises through zero with an ε₂ under 2, or under 5 if that zero is sharp. The strongest peak of energy loss can lie far higher. Over 8 eV ε₁ often grazes zero, so the plasmon can be many eV wide, and another zero could have counted. Its energy hasn't been tested against measurement.", "The remaining notes are on the crystal's structure and ground state.", "r²SCAN puts the magnetic metals Cr, Fe and Co too low in energy beside many of their compounds, so one that has been made can seem unstable, most of all where that element is among its competing phases.", "r²SCAN can give a metal moments that are too large, or that the real one lacks, and can choose the wrong order."], "structure": {"cell": {"a": 3.828, "c": 3.344}, "sites": [["Nb", "1a", 0, 0, 0], ["Co", "2e", 0, 0.5, 0.5], ["Cu", "1c", 0.5, 0.5, 0]], "relaxed_in": "r²SCAN", "starting_structure": "a calculated one from the Alexandria database"}, "values": {"unscreened_plasma_energy_of_free_electrons_eV": 1.85, "least_unscreened_plasma_energy_over_polarisations_eV": 1.74, "polarisation_of_plasmon_and_onset": "along c", "lowest_plasmon_eV": 9.52, "interband_onset_eV": null, "reflectance_percent": {"450 nm": 66, "550 nm": 67, "633 nm": 66, "650 nm": 66}, "permittivity_at_633_nm": {"ε1": 5.9, "ε2": 51}, "interband_ε2": {"0.5 eV": 36, "0.75 eV": 33, "1 eV": 38, "1.25 eV": 45, "1.5 eV": 49, "2 eV": 50, "3 eV": 24, "5 eV": 8.9}, "colour_CIELAB": {"L*": 85, "a*": -1, "b*": 1, "C*": 1}, "sunlight_absorbed_by_an_opaque_piece_percent": 36, "daylight_through_a_10_nm_film_percent": 8, "width_of_hyperbolic_range_eV": 0.0, "absorption_of_a_small_sphere_in_water_um2_per_um3": {"400 to 700 nm": 7.5, "700 to 1350 nm": 2.0}, "mean_interband_ε2_from_800_to_2500_nm": 40}, "ground_state": {"method": "r²SCAN", "program": "dft", "energy_above_hull_meV_per_atom": 112, "magnetic_order": "antiferromagnetic"}, "notes_on_the_results": {"notes": ["The free electrons' plasma energy is 1.85 eV (1.7 across c and 2.1 along c). The plasmon is given for light polarised along c, where the crystal conducts best. That polarisation's ε₁ first rises through zero at 0.22 eV, but with an ε₂ of 54 that is too damped to count as a plasmon. The lowest zero that is sharp, or has little loss, is the plasmon at 9.52 eV.", "Up to 8 eV, the mean ε₂ of the transitions between bands has a local peak of 54 at 1.8 eV. For light polarised along c, the ε₂ of the transitions between bands is already over 1 at 0.3 eV, the lowest energy that is looked at, so no onset is given. A clear window, in which it stays under 1 just above the plasmon, is looked for only where the plasmon lies under 5 eV.", "At 633 nm, depending on the polarisation, it reflects 67% across c and 63% along c, a contrast of 4 points.", "The absorption of a small sphere of it in water has no strong, clear peak between 0.5 and 5 eV, but rises to 57 μm² per μm³ by 5 eV. The sphere's plasmon needs ε₁ near −3.5 and a small ε₂.", "From 2.02 eV to 2.35 eV, ε₁ is negative for one polarisation and positive for another, and that is the widest of several such stretches. But to count as hyperbolic it has to be larger in size than ε₂ in both, and no such range is 0.05 eV wide. Within that stretch it comes nearest at 2.19 eV, where ε is −7.5 + 41i across c and 9.2 + 50i along c."]}, "run_times": {"this_property": ["r²SCAN single point with independent-particle optics (8 atoms, 2,250 k-points, 129 bands, k·p interpolation between the k-points, spin-polarised): 2.2 min on 16 vCPUs (AMD EPYC)."]}}